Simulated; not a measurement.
{"formula": "Hf3NiGa2Al3", "space_group": "P-62m", "property": "electric field gradients and quadrupole couplings", "method": {"name": "r²SCAN", "program": "our DFT code", "known_error": "In our tests on 74 crystals, 83 quadrupole couplings of various elements lay typically 10% from the measured ones, and within 25% four times in five, though small ones can be far off."}, "notes": ["The gradients are for atoms at rest. Vzz is the tensor's principal value of largest size. A coupling is the size of eQVzz/h, for the isotope's tabulated quadrupole moment Q (Stone, IAEA, INDC(NDS)-0833, 2021).", "Spin–orbit coupling is left out, which can move the gradients at and beside Hf. In our tests it moved some heavy elements' by next to nothing, and Bi's in Bi₂Se₃ by over half.", "The gradient at Ni is less sure than the known error says. In our repeats of gradients over 0.3 × 10²¹ V/m² that passed our other checks, our DFT code's and VASP's sizes differed by over a quarter at 17 of 48 sites of Ni and 12 of 44 of Ir, against 4% of all others."], "caution": "Some of these results are doubtful; see the notes after them.", "values": {"sites": {"Hf": {"Vzz_1e21_V_per_m2": -5.25, "asymmetry": 0.22, "isotope": "177Hf", "quadrupole_coupling_size_MHz": 428, "highest_NQR_line_MHz": 91.2}, "Ni": {"Vzz_1e21_V_per_m2": -1.87, "asymmetry": 0.0, "isotope": "61Ni", "quadrupole_coupling_size_MHz": 7.31, "highest_NQR_line_MHz": 3.66}, "Ga": {"Vzz_1e21_V_per_m2": -4.85, "asymmetry": 0.0, "isotope": "69Ga", "quadrupole_coupling_size_MHz": 20.1, "highest_NQR_line_MHz": 10.0}, "Al": {"Vzz_1e21_V_per_m2": -0.88, "asymmetry": 0.55, "Vzz_axis": "along c", "isotope": "27Al", "quadrupole_coupling_size_MHz": 3.12, "highest_NQR_line_MHz": 0.889}}}, "structure": {"cell": {"a": 6.604, "c": 3.925}, "sites": [["Hf", "3f", 0.4026, 0, 0], ["Ni", "1a", 0, 0, 0], ["Ga", "2d", "1/3", "2/3", 0.5], ["Al", "3g", 0.7625, 0, 0.5]], "relaxed_in": "r²SCAN", "starting_structure": "a guess, made by putting other elements into another crystal's structure, and relaxing or resizing it with learned potentials"}, "ground_state": {"method": "r²SCAN", "program": "our DFT code", "energy_above_hull_meV_per_atom": 8, "magnetic_order": "none"}, "notes_on_the_results": {"notes": ["By Löwdin's projections, Al's p orbital along the axis of Vzz holds 0.89 electrons, and the two across it 0.75 each on average. These counts move charge from anions to cations, so they compare only between sites with like neighbours, and to about 0.03 electron. In our tests an imbalance of under 0.2 electron followed the gradient poorly.", "At Hf, Ni and Ga, a coarser mesh of k-points may change the gradient by up to a quarter, or by 0.04 × 10²¹ V/m² where it is small."]}, "run_times": {"this_property": ["Our DFT code, r²SCAN single point with electric field gradients (9 atoms, 3,087 k-points): 19 s on 16 vCPUs (AMD EPYC).", "Our DFT code, r²SCAN single point with electric field gradients (9 atoms, 1,600 k-points): 51 s on 4 vCPUs (AMD EPYC).", "Our DFT code, r²SCAN single point (9 atoms, 832 k-points): 44 s on 4 vCPUs (AMD EPYC).", "Together these used 11 vCPU-minutes."]}}